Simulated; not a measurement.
{"formula": "Sr3Au2Ge4", "space_group": "C2/m", "property": "plasma frequency and Fermi velocity", "method": {"name": "r²SCAN", "program": "The DFT code and BoltzTraP2 26.3.1", "known_error": "In our tests on 28 metals, its plasma frequencies missed the measured ones by 13% in the median and were mostly too high, most of all in the magnets Fe and FeSn, at 1.7 and 2.6 times the measured."}, "notes": ["BoltzTraP2 interpolated the bands from 760 irreducible k-points. The sums over the Fermi surface are at 300 K, without spin–orbit coupling. The plasma frequency is Drude's, unscreened. All electrons are taken to have one mean free path λ, which isn't calculated. Correlations that make electrons heavier are left out."], "values": {"plasma_frequency_eV": 2.89, "rms_fermi_velocity_1e5_m_per_s": 4.78, "resistivity_times_mean_free_path_1e-16_ohm_m2": 29.7, "lowest_plasma_frequency_eV": 1.68, "highest_plasma_frequency_eV": 3.91, "resistivity_times_mean_free_path_along_best_axis_1e-16_ohm_m2": 17.1, "resistivity_times_mean_free_path_along_worst_axis_1e-16_ohm_m2": 74.9}, "structure": {"cell": {"a": 11.945, "b": 4.362, "c": 8.85, "beta": 98.05}, "sites": [["Sr", "2a", 0, 0, 0], ["Sr", "4i", 0.3331, 0, 0.3329], ["Au", "4i", 0.3915, 0, 0.7193], ["Ge", "4i", 0.0536, 0, 0.3908], ["Ge", "4i", 0.279, 0, 0.9404]], "relaxed_in": "r²SCAN", "starting_structure": "a calculated one from the Alexandria database"}, "ground_state": {"method": "r²SCAN", "program": "dft", "energy_above_hull_meV_per_atom": 5, "magnetic_order": "none"}, "notes_on_the_results": {"notes": ["The plasma frequency is 3.91 eV along b, 2.65 at 4° from [10−1] and 1.68 at 14° from [101], with a root mean square of 2.89. On their own k-mesh, these sums have 0.36 states per eV and atom at the Fermi level.", "The resistivity times λ is 17.1 × 10⁻¹⁶ Ω m² along b, 34.0 along [10−1] and 74.9 at 17° from [101], with a harmonic mean of 29.7."]}, "run_times": {"this_property": ["r²SCAN single point with band energies, 5 runs (9 atoms, 200 k-points): from 13 s (bands at 112 k-points) to 32 s (bands at 760 k-points) on 16 vCPUs (AMD EPYC), summing to 1.9 min.", "BoltzTraP2, band interpolation and Boltzmann transport, 3 runs (9 atoms, 5 bands): from 6 s (112 irreducible k-points) to 10 s (760 irreducible k-points) on 4 vCPUs (AMD EPYC), summing to 22 s.", "Together these used 31 vCPU-minutes."]}}